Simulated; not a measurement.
{"case": "As in place of N at the interface of AlN on GaN(0001)", "method": "The results below are calculated by density functional theory, and not measured. Each follows the name of its functional. The learned potential PET-MAD relaxed 72 starting structures. From its lowest, r²SCAN in our DFT code (PAW, 500 eV, Gaussian smearing of 0.1 eV) relaxed 5 to 0.02 eV/Å on a shifted 4×4 k-mesh, and gave the listed sites' values on 8×8. The cell keeps the clean superlattice's size. HSE06, also in our DFT code, ran on the whole cell at r²SCAN's structures. Its value is its difference from r²SCAN on 4×4, added to r²SCAN's. Taking that on 3×3 instead moves the energies and shifts that are given by up to 0.01 eV. Band edges are the bulk crystal's in the same functional, placed in the cell by the potential at its atoms. For the lower density, only each region's lowest site, and any undistorted rival of a distorted one, were relaxed again by r²SCAN in a wider cell, with spin where they had it and values on 3×3. The meshes leave a change of under about 0.03 eV between the densities unresolved. A site has spin only where a moment is given. Nothing has spin–orbit coupling.", "check_against_measurements": "Eight partition energies, of B, P and As between Si or Ge and SiGe and of Be and Zn at junctions on GaAs and InP, were compared with values worked out from measured concentrations, after scaling to the measured alloy where that differed. r²SCAN had the preferred side right in all eight and missed them by 0.05 eV (root mean square), and HSE06 by 0.07 eV, against 0.12 eV for guessing no preference. Arsenic was tested only against Ge, and the values on Si are means over two ordered alloys, of which that with 25% Ge gave P no preference. No measurement tested the segregation energies to the interface itself, the shifts, the offsets, any interstitial, any other dopant or host, or any other sort of junction.", "numerical_checks": "In 13 cases at such junctions, r²SCAN single points in VASP came within 0.02 eV of our DFT code's for one segregation energy each and any shift, and a finer k-mesh moved those by up to 0.02 eV. A longer search found no lower site for that energy. In eight more, with Li, Na, Cu, Br, Tl, Pb, Sc and Cd, r²SCAN in VASP came within 0.03 eV.", "limits": "This is one ordered interface at 0 K, with one dopant atom in each cell. It has no steps, dislocations, vacancies, clusters or second phases, which can dominate a real sample, and nothing tests whether so much of the dopant would dissolve.", "interface": "Calculated figures here are r²SCAN's, unless another method is named. The cell is a coherent (0001) superlattice of 23 Å of GaN and 22 Å of AlN, in the wurtzite structure, at r²SCAN's lattice constant of GaN (a = 3.183 Å). The AlN is stretched by 2.4% in the plane. The two interfaces have opposite polarisation charges, and the doped one, in the cell's middle, has the AlN on the Ga-polar face. In the clean cell no carriers screen those charges, so an electron's energy changes by −0.52 eV/nm upwards through the GaN and by +0.58 through the AlN. These fields depend on the layers' thicknesses, and a dopant's carriers can screen them. The atoms and the period were relaxed in r²SCAN from the ideal lattice's sites. No intermixed or stepped interface was tried, and there are no dislocations.", "definitions": "The segregation energy is that of the cell with As on the lowest site found at the interface, less that with it on the lowest found in one side's interior, both in place of N. It is negative where the dopant prefers the interface, which reaches from about 4.4 Å under the boundary to 2.5 Å over it. The boundary is the height at which GaN, below, meets AlN. The energies in sites count from that lowest site at the interface. Every cell is neutral and has one dopant, so in an interior too the dopants form a sheet. Its carriers can pass to the other side, 1 to 2 nm away, so that reference isn't a bulk crystal's at a set Fermi level. The shift is the rise that the dopant gives to the bands of AlN against those of GaN, from the electrostatic potential at each side's deep atoms, followed along its slope to the boundary. Only one of the cell's two interfaces is doped. An offset is the edge of AlN less that of GaN. It wasn't tried in place of Ga or Al or as an interstitial, where it may lie lower.", "warnings": ["Some of these results are doubtful; see the notes after them."], "dopant_density_in_1e14_per_cm2": 2.85, "segregation_energy_eV": {"from the interior of GaN": {"r2SCAN": 0.0, "HSE06": 0.0}, "from the interior of AlN": {"r2SCAN": -1.58, "HSE06": -1.44}}, "band_offset_shift_eV": {"r2SCAN": null, "HSE06": null}, "lowest_site_at_the_interface": {"relaxed_in": "r2SCAN", "place": "the fourth atomic layer of GaN", "sort": "in place of N", "height_over_the_boundary_A": -4.3, "neighbours": "4 Ga at 2.20 to 2.26 Å", "replaces_atom": 57}, "partition_energy_eV": {"inside AlN less inside GaN": {"r2SCAN": 1.58, "HSE06": 1.44}}, "band_offsets_eV": {"r2SCAN": {"clean": {"valence": -0.5, "conduction": 1.51}}, "HSE06": {"clean": {"valence": -0.48, "conduction": 1.39}}}, "at_a_lower_density_in_r2SCAN": {"dopant_density_in_1e14_per_cm2": 0.71, "segregation_energy_eV": {"from the interior of GaN": 0.0, "from the interior of AlN": -1.44}, "band_offset_shift_eV": -0.06, "neighbours_at_the_interface": "4 Ga at 2.24 to 2.27 Å"}, "sites": [{"relaxed_in": "r2SCAN", "place": "the interior of GaN", "sort": "in place of N", "height_over_the_boundary_A": -12.1, "neighbours": "4 Ga at 2.20 to 2.26 Å", "replaces_atom": 33, "counts_as_the_interface": false, "energy_eV": {"r2SCAN": 0.0, "HSE06": 0.0}}, {"relaxed_in": "r2SCAN", "place": "the sixth atomic layer of GaN", "sort": "in place of N", "height_over_the_boundary_A": -6.9, "neighbours": "4 Ga at 2.20 to 2.26 Å", "replaces_atom": 49, "counts_as_the_interface": false, "energy_eV": {"r2SCAN": 0.0}}, {"relaxed_in": "r2SCAN", "place": "the fourth atomic layer of GaN", "sort": "in place of N", "height_over_the_boundary_A": -4.3, "neighbours": "4 Ga at 2.20 to 2.26 Å", "replaces_atom": 57, "counts_as_the_interface": true, "energy_eV": {"r2SCAN": 0.0, "HSE06": 0.0}, "band_offset_shift_eV": {"r2SCAN": null, "HSE06": null}}, {"relaxed_in": "r2SCAN", "place": "the second atomic layer of GaN", "sort": "in place of N", "height_over_the_boundary_A": -1.7, "neighbours": "4 Ga at 2.20 to 2.26 Å", "replaces_atom": 65, "counts_as_the_interface": true, "energy_eV": {"r2SCAN": 0.01, "HSE06": 0.0}, "band_offset_shift_eV": {"r2SCAN": null, "HSE06": null}}, {"relaxed_in": "r2SCAN", "place": "the interior of AlN", "sort": "in place of N", "height_over_the_boundary_A": 10.7, "neighbours": "4 Al at 2.20 to 2.26 Å", "replaces_atom": 105, "counts_as_the_interface": false, "energy_eV": {"r2SCAN": 1.58, "HSE06": 1.44}}], "change_in_an_electrons_potential_energy": {"about": "In r²SCAN, with the dopant on that lowest site: the median over the other atoms in slices of 4 Å, against the deep atoms of GaN.", "height_over_the_boundary_A": [-22, -18, -14, -10, -6, -2, 2, 5, 10, 14, 18, 21], "eV": [0.01, 0.0, 0.0, 0.01, 0.09, -0.16, -0.15, -0.11, -0.08, -0.05, -0.02, 0.01]}, "why_null": ["For r²SCAN's shift, HSE06's shift and a shift in sites: the doped cell has a partly filled band or bent bands, so that the shift depends on where it's read."], "structures": {"about": "Cartesian positions in Å, both relaxed in r²SCAN. The doped one has the lowest site at the interface, and began from PET-MAD's relaxed structure. Atoms count from 1.", "cell": [[6.3656, 0.0, 0.0], [-3.1828, 5.5127, 0.0], [0.0, 0.0, 45.472]], "boundary_z": 23.05, "clean": ["N 0.000 1.838 0.713", "N -1.592 4.595 0.713", "N 3.182 1.838 0.712", "N 1.591 4.595 0.713", "Ga 1.591 0.920 1.349", "Ga -0.001 3.676 1.349", "Ga 4.774 0.920 1.349", "Ga 3.182 3.676 1.349", "N 1.591 0.919 3.311", "N -0.001 3.676 3.312", "N 4.774 0.919 3.312", "N 3.182 3.676 3.312", "Ga -0.001 1.838 3.937", "Ga -1.592 4.595 3.937", "Ga 3.182 1.838 3.937", "Ga 1.591 4.594 3.937", "N -0.001 1.838 5.900", "N -1.592 4.594 5.900", "N 3.182 1.838 5.900", "N 1.591 4.594 5.900", "Ga 1.591 0.919 6.526", "Ga -0.001 3.676 6.526", "Ga 4.774 0.919 6.526", "Ga 3.182 3.676 6.526", "N 1.591 0.919 8.490", "N -0.001 3.676 8.490", "N 4.774 0.919 8.490", "N 3.182 3.676 8.490", "Ga -0.001 1.838 9.115", "Ga -1.592 4.594 9.115", "Ga 3.182 1.838 9.115", "Ga 1.591 4.594 9.115", "N -0.001 1.838 11.079", "N -1.592 4.594 11.079", "N 3.182 1.838 11.079", "N 1.591 4.594 11.079", "Ga 1.591 0.919 11.705", "Ga -0.001 3.676 11.705", "Ga 4.773 0.919 11.705", "Ga 3.182 3.676 11.705", "N 1.590 0.919 13.668", "N -0.001 3.676 13.668", "N 4.773 0.919 13.668", "N 3.182 3.676 13.668", "Ga -0.001 1.838 14.294", "Ga -1.593 4.594 14.294", "Ga 3.182 1.838 14.294", "Ga 1.590 4.594 14.294", "N -0.001 1.838 16.258", "N -1.593 4.594 16.258", "N 3.182 1.838 16.258", "N 1.590 4.594 16.258", "Ga 1.590 0.919 16.884", "Ga -0.001 3.675 16.884", "Ga 4.773 0.919 16.884", "Ga 3.181 3.675 16.884", "N 1.590 0.919 18.848", "N -0.001 3.675 18.848", "N 4.773 0.919 18.848", "N 3.181 3.675 18.848", "Ga -0.001 1.838 19.473", "Ga -1.593 4.594 19.473", "Ga 3.181 1.837 19.473", "Ga 1.590 4.594 19.473", "N -0.001 1.837 21.437", "N -1.593 4.594 21.437", "N 3.181 1.837 21.437", "N 1.590 4.594 21.437", "Ga 1.590 0.919 22.066", "Ga -0.001 3.675 22.065", "Ga 4.773 0.918 22.066", "Ga 3.181 3.675 22.066", "N 1.590 0.918 24.035", "N -0.002 3.675 24.034", "N 4.773 0.918 24.034", "N 3.181 3.675 24.034", "Al -0.002 1.837 24.591", "Al -1.593 4.594 24.591", "Al 3.181 1.837 24.591", "Al 1.590 4.594 24.591", "N -0.001 1.837 26.488", "N -1.593 4.593 26.489", "N 3.181 1.837 26.489", "N 1.590 4.593 26.488", "Al 1.590 0.918 27.055", "Al -0.001 3.675 27.055", "Al 4.773 0.918 27.055", "Al 3.182 3.675 27.055", "N 1.590 0.918 28.951", "N -0.001 3.675 28.951", "N 4.773 0.918 28.951", "N 3.182 3.675 28.951", "Al -0.001 1.837 29.517", "Al -1.592 4.594 29.517", "Al 3.182 1.837 29.517", "Al 1.590 4.594 29.517", "N -0.001 1.837 31.413", "N -1.592 4.594 31.413", "N 3.182 1.837 31.413", "N 1.590 4.594 31.413", "Al 1.591 0.919 31.979", "Al -0.001 3.675 31.979", "Al 4.773 0.919 31.979", "Al 3.182 3.675 31.978", "N 1.591 0.919 33.874", "N -0.001 3.675 33.874", "N 4.774 0.919 33.874", "N 3.182 3.675 33.874", "Al -0.001 1.838 34.440", "Al -1.592 4.594 34.440", "Al 3.182 1.838 34.440", "Al 1.591 4.594 34.440", "N -0.001 1.838 36.336", "N -1.592 4.594 36.336", "N 3.182 1.838 36.336", "N 1.591 4.594 36.336", "Al 1.591 0.919 36.902", "Al -0.001 3.676 36.902", "Al 4.774 0.919 36.902", "Al 3.182 3.676 36.902", "N 1.591 0.920 38.798", "N -0.001 3.676 38.798", "N 4.774 0.919 38.798", "N 3.182 3.676 38.798", "Al -0.001 1.838 39.364", "Al -1.592 4.595 39.364", "Al 3.182 1.838 39.364", "Al 1.591 4.595 39.364", "N -0.001 1.838 41.260", "N -1.592 4.595 41.260", "N 3.182 1.838 41.260", "N 1.591 4.595 41.260", "Al 1.591 0.919 41.826", "Al -0.001 3.676 41.826", "Al 4.774 0.919 41.826", "Al 3.182 3.676 41.826", "N 1.591 0.920 43.722", "N -0.001 3.676 43.722", "N 4.774 0.920 43.722", "N 3.182 3.676 43.722", "Al 0.000 1.838 44.286", "Al -1.592 4.595 44.286", "Al 3.182 1.838 44.286", "Al 1.591 4.595 44.287"], "doped": ["N -0.001 1.837 0.689", "N -1.592 4.594 0.689", "N 3.182 1.837 0.689", "N 1.591 4.594 0.689", "Ga 1.591 0.918 1.316", "Ga -0.001 3.675 1.316", "Ga 4.773 0.918 1.316", "Ga 3.182 3.675 1.316", "N 1.591 0.918 3.272", "N -0.001 3.675 3.273", "N 4.773 0.918 3.273", "N 3.182 3.675 3.273", "Ga -0.001 1.837 3.889", "Ga -1.592 4.594 3.889", "Ga 3.182 1.837 3.889", "Ga 1.591 4.593 3.890", "N 0.000 1.837 5.846", "N -1.592 4.594 5.846", "N 3.182 1.837 5.846", "N 1.591 4.593 5.849", "Ga 1.591 0.918 6.464", "Ga -0.002 3.674 6.464", "Ga 4.773 0.920 6.463", "Ga 3.183 3.674 6.464", "N 1.591 0.918 8.422", "N -0.003 3.673 8.421", "N 4.774 0.921 8.421", "N 3.184 3.673 8.421", "Ga 0.001 1.836 9.041", "Ga -1.592 4.595 9.041", "Ga 3.181 1.836 9.041", "Ga 1.591 4.593 9.028", "N 0.001 1.836 11.002", "N -1.592 4.595 11.002", "N 3.180 1.836 11.002", "N 1.591 4.593 10.978", "Ga 1.591 0.918 11.631", "Ga 0.008 3.679 11.607", "Ga 4.774 0.909 11.607", "Ga 3.174 3.679 11.607", "N 1.591 0.918 13.606", "N 0.016 3.684 13.559", "N 4.774 0.899 13.559", "N 3.166 3.684 13.559", "Ga -0.031 1.854 14.170", "Ga -1.592 4.558 14.170", "Ga 3.213 1.854 14.170", "Ga 1.591 4.593 14.245", "N -0.049 1.865 16.115", "N -1.592 4.538 16.115", "N 3.230 1.864 16.115", "N 1.591 4.593 16.240", "Ga 1.591 0.918 16.471", "Ga -0.013 3.668 16.863", "Ga 4.773 0.932 16.863", "Ga 3.194 3.667 16.863", "As 1.591 0.919 18.734", "N -0.004 3.673 18.865", "N 4.774 0.923 18.865", "N 3.187 3.673 18.865", "Ga -0.150 1.924 19.629", "Ga -1.592 4.421 19.630", "Ga 3.333 1.923 19.630", "Ga 1.592 4.593 19.500", "N -0.029 1.855 21.579", "N -1.591 4.560 21.580", "N 3.212 1.854 21.579", "N 1.592 4.594 21.503", "Ga 1.591 0.919 22.123", "Ga 0.016 3.684 22.197", "Ga 4.774 0.900 22.198", "Ga 3.167 3.684 22.198", "N 1.591 0.919 24.111", "N 0.007 3.679 24.153", "N 4.774 0.911 24.153", "N 3.175 3.679 24.153", "Al 0.005 1.835 24.684", "Al -1.592 4.600 24.684", "Al 3.177 1.835 24.684", "Al 1.591 4.594 24.711", "N 0.002 1.837 26.578", "N -1.592 4.596 26.578", "N 3.181 1.837 26.578", "N 1.591 4.594 26.594", "Al 1.591 0.919 27.141", "Al -0.002 3.674 27.139", "Al 4.774 0.921 27.139", "Al 3.184 3.674 27.139", "N 1.591 0.919 29.030", "N -0.002 3.675 29.029", "N 4.774 0.920 29.029", "N 3.184 3.675 29.029", "Al 0.000 1.838 29.588", "Al -1.592 4.594 29.588", "Al 3.183 1.838 29.588", "Al 1.591 4.594 29.584", "N 0.000 1.838 31.477", "N -1.592 4.594 31.477", "N 3.182 1.838 31.477", "N 1.591 4.594 31.475", "Al 1.591 0.919 32.035", "Al 0.000 3.675 32.034", "Al 4.774 0.919 32.034", "Al 3.182 3.675 32.034", "N 1.591 0.919 33.924", "N 0.000 3.675 33.924", "N 4.774 0.919 33.924", "N 3.182 3.675 33.924", "Al 0.000 1.838 34.482", "Al -1.592 4.594 34.482", "Al 3.183 1.838 34.482", "Al 1.591 4.594 34.482", "N 0.000 1.838 36.372", "N -1.592 4.594 36.371", "N 3.183 1.838 36.372", "N 1.591 4.594 36.372", "Al 1.591 0.919 36.929", "Al 0.000 3.675 36.929", "Al 4.774 0.919 36.929", "Al 3.182 3.675 36.929", "N 1.591 0.918 38.819", "N -0.001 3.675 38.819", "N 4.774 0.918 38.819", "N 3.182 3.675 38.819", "Al 0.000 1.837 39.377", "Al -1.592 4.594 39.377", "Al 3.182 1.837 39.377", "Al 1.591 4.594 39.377", "N -0.001 1.837 41.266", "N -1.592 4.593 41.266", "N 3.182 1.837 41.266", "N 1.591 4.593 41.266", "Al 1.591 0.918 41.824", "Al -0.001 3.675 41.824", "Al 4.774 0.918 41.824", "Al 3.182 3.675 41.824", "N 1.591 0.918 43.713", "N -0.001 3.675 43.713", "N 4.773 0.918 43.713", "N 3.182 3.675 43.713", "Al -0.001 1.837 44.269", "Al -1.592 4.593 44.269", "Al 3.182 1.837 44.269", "Al 1.591 4.593 44.269"]}, "notes_on_the_results": {"warnings": ["The clean cell has a built-in field, so its band edges are followed to the boundary, and in r²SCAN its offsets change by 0.11 eV for each Å by which that is placed differently."]}, "run_times": ["r²SCAN relaxation in our DFT code, 6 runs (144 atoms): 68 to 196 s each on 16 vCPUs (AMD EPYC, Intel Xeon).", "search of the dopant's sites with the learned potential PET-MAD (144 atoms): 220 s on 16 vCPUs (AMD EPYC).", "r²SCAN single point in our DFT code, 16 runs (144 atoms): 36 to 362 s each on 16 vCPUs (AMD EPYC).", "HSE06 single point in our DFT code, 6 runs (144 atoms): 128 to 205 s each on 16 vCPUs (AMD EPYC).", "HSE06 single point in our DFT code, 4 runs (144 atoms): 152 to 191 s each on 32 vCPUs (AMD EPYC).", "r²SCAN relaxation in our DFT code, 4 runs (576 atoms): 143 to 596 s each on 32 vCPUs (AMD EPYC).", "r²SCAN single point in our DFT code, 4 runs (576 atoms): 258 to 753 s each on 32 vCPUs (AMD EPYC).", "r²SCAN band edges of a bulk crystal in our DFT code, 4 runs (4 atoms): 4 to 8 s each on 16 vCPUs (AMD EPYC).", "HSE06 band edges of a bulk crystal in our DFT code, 2 runs (4 atoms): 8 to 10 s each on 16 vCPUs (AMD EPYC)."]}